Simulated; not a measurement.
{"formula": "CaAl2O4", "space_group": "P2_1/c", "property": "point defect", "of": {"defect": "O vacancy", "site": ["O", "4e", 0.4886, 0.6578, 0.5612]}, "method": {"name": "HSE06 supercell at one k-point, with the atoms held where r²SCAN left them after a search in PBEsol, and corrected for its size", "program": "VASP 6.6.1, with our DFT code for the band gap and the permittivities, and pydefect 0.10.1 for the correction", "known_error": "Seven anion vacancies' levels were 0.5 eV from measured ones on average."}, "notes": ["Only the nearest neighbours are listed, so longer bonds may be left out.", "The remaining notes are on the crystal's structure and ground state.", "The measured crystal that matches it was made under high pressure, and may be only metastable at normal pressure.", "A real form can lie above another if it is made at high pressure or temperature. DFT can also misrank two forms, as r²SCAN puts rutile above anatase, and hcp Co above bcc.", "The gap in r²SCAN is typically 20 to 30% too narrow, by our tests."], "caution": "Some of these results are doubtful; see the notes after them.", "structure": {"cell": {"a": 7.937, "b": 8.604, "c": 10.274, "beta": 94.99}, "sites": [["Ca", "4e", 0.0008, 0.2141, 0.128], ["Ca", "4e", 0.4653, 0.2413, 0.1461], ["Al", "4e", 0.1787, 0.5559, 0.1388], ["Al", "4e", 0.2255, 0.0591, 0.3682], ["Al", "4e", 0.2934, 0.6081, 0.6162], ["Al", "4e", 0.304, 0.0976, 0.8901], ["O", "4e", 0.0212, 0.5156, 0.8301], ["O", "4e", 0.151, 0.7424, 0.0726], ["O", "4e", 0.2147, 0.0654, 0.0393], ["O", "4e", 0.23, 0.2442, 0.2921], ["O", "4e", 0.2712, 0.0777, 0.5376], ["O", "4e", 0.2844, 0.5752, 0.2974], ["O", "4e", 0.3495, 0.5665, 0.7824], ["O", "4e", 0.4886, 0.6578, 0.5612]], "relaxed_in": "r²SCAN", "starting_structure": "a measured one from the Crystallography Open Database"}, "values": {"host_band_gap_eV": 6.26, "stable_charges": [2, 0], "further_charges_may_be_stable": true, "transition_levels": [{"charges": "+2/0", "above_valence_band_eV": 3.79, "below_conduction_band_eV": 2.47}]}, "ground_state": {"method": "r²SCAN", "program": "our DFT code", "energy_above_hull_meV_per_atom": 10, "magnetic_order": "none"}, "notes_on_the_results": {"notes": ["Charges from +2 to 0 were calculated, in a supercell of 112 atoms whose images lie 11.7 Å apart. There, at one mean-value k-point, away from Γ, VASP relaxed ten defect structures with PBEsol, and then, with r²SCAN, the best at each charge that the defect held. A relaxation stops, often at its first step in the second functional, once it is predicted to gain under 4 meV more in the first or 8 meV in the second, and that gain is counted. One that runs out of steps may have up to 50 meV left. The size correction (after Kumagai and Oba) uses a static permittivity of 7.9 to 11.0 by axis. Of three sites it is on the one that is lowest at a charge of +2, by 1.28 and 1.38 eV in PBEsol. Its other charges were started only there, and on another site its levels may differ. Of the eight sites that O has, only three were calculated.", "VASP then ran HSE06 on three of the defect's structures and on the perfect cell, with the atoms held. Those are the states that were stable in r²SCAN or might become so, and the hybrid hasn't tested any other charge. The valence-band top is the perfect cell's highest level, moved by r²SCAN's step from its k-point to the true top, and the gap of 6.3 eV is HSE06's by our DFT code.", "As the Fermi level rises through the gap, the defect's charge goes from +2 to 0. (+2/0) lies 3.79 eV above the valence-band top and 2.47 eV below the conduction-band bottom. It takes more than one electron at once (negative U), and there the charge +1 lies 0.48 eV higher. No negative state was found to be stable in the gap.", "Counting from the valence-band top, the study from r²SCAN's energies, in the same gap, has (+2/0) at 3.82 eV.", "At a charge of +2, one Al atom nearby moves 1.1 Å away from the site, and then has 4 O at 1.73 to 2.04 Å, while one other Al atom moves 1.0 Å away from the site. At a charge of 0, its 2 nearest Al (at first 1.75 Å away) move about 0.2 Å inwards.", "No run was made at a negative charge, since the search stops where PBEsol shows no level of the defect's own for more electrons, so such a state isn't ruled out.", "HSE06 often makes so wide a gap too narrow, by a few tenths of an eV or, in the widest, by over 2 eV, so levels may lie further from one edge or both than is given, and one just inside the true gap may be missed.", "The remaining notes are on the crystal's structure and ground state.", "The crystal lies 10 meV per atom above another structure of this formula, one from the Materials Project in space group P2_1/m."]}, "run_times": {"this_property": ["Our DFT code, r²SCAN single point (56 atoms, 18 k-points): 10 s on 16 vCPUs (AMD EPYC).", "Our DFT code, HSE06 single point with band energies (56 atoms, 8 k-points, bands at 2 k-points): 3.9 min on 16 vCPUs (AMD EPYC).", "Our DFT code, r²SCAN single point with band energies (56 atoms, 36 k-points, bands at 4 k-points): 15 s on 16 vCPUs (AMD EPYC).", "Our DFT code, r²SCAN DFPT Γ-point phonons, permittivity and Born charges with their ground state (56 atoms, 18 k-points, further k-points of its own for the field's response): 2.3 min on 16 vCPUs (AMD EPYC).", "pydefect, finite-size charge corrections, 10 runs: 2 to 3 s each on 4 vCPUs (AMD EPYC), summing to 23 s.", "Its runs, timed or not, include those on the perfect crystal, and the semilocal search for the defect's structures."]}}